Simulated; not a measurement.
{"material": "amorphous Zn₀.₉Zr₀.₁O₁.₁ on 4H-SiC", "family": "amorphous insulators on GaN and silicon carbide", "design": {"channel": "4H-SiC", "host": "Zn", "guest": "Zr", "share": 0.1, "nitrogen": 0}, "what": "one periodic stack of amorphous Zn₀.₉Zr₀.₁O₁.₁ and 4H-SiC(0001), with two interfaces", "formula": "Zn54Zr6C120H24O78Si120", "method": "Quenched from the melt with the learned potential PET-MAD, and partly relaxed in r²SCAN with the channel's inner planes held. The barriers use this stack's line-up, HSE06 edges for the channel, and dielectric-dependent PBE0 edges for the vibrating glass. The channel is two mirrored halves, whose backs are capped with hydrogen and face each other across a gap.", "check_against_measurements": {"summary": "Barriers for holes were compared with 18 photoemission values from three groups, mostly of simple oxides on GaN. A change of insulator within one group's values was 0.63 eV off, against 1.03 eV for predicting no change, but among the metal oxides alone it was hardly better than predicting no change. Barriers for electrons failed the same check (1.6 eV off, no better than no change), and oxynitrides, the interface's own dipole and the other properties are unchecked.", "properties": {"barrier for holes": {"bar": "missed, with an error in a change of 0.63 eV, where 0.5 was allowed and predicting no change gives 1.03", "least_change_taken_as_resolved": "0.65 eV"}}, "failed": {"barrier for electrons": "an error in a change of 1.63 eV, against a bar of 0.50 and 1.60 for predicting no change"}}, "known_limit": "Against 12 measured cases on GaN and SiC, ten of this method's conduction edges were within about 0.8 eV, as often high as low. MgO's was about 3 eV too low, and that of an oxide of Al and Ti 1.5 eV too high. So a change in the barrier for electrons between insulators was no better than predicting none.", "caveats": ["By our own rule, a cell is partly crystallised if its cations' strongest Bragg peak is over half a perfect crystal's. Glassy ones have 0.15 to 0.4 of it, and some lie between.", "The hybrid's gaps of these glasses can miss those of real films by about 2 eV either way. Silica's is 9.9 eV against a measured 8.9 (Afanas'ev and Stesmans, 2000), and MgO's barriers on GaN are 2.3 eV for holes and 0.1 for electrons, against a measured 1.2 and 2.8 (Supardan and colleagues, 2019)."], "quench_ps": 14.1, "partly_crystallised": false, "strongest_bragg_peak_of_the_cations": 0.17, "barriers_ev": {"electrons": -1.923, "holes": 2.103}, "r2scan_gap_at_one_k_point_ev": 0.972, "largest_force_left_ev_angstrom": 0.056, "structure_from_learned_potential": {"lattice_angstrom": [[9.228, 5.328, 0.0], [-9.228, 5.328, 0.0], [0.0, 0.0, 47.793]], "sites_fractional": [["Si", 0.0033, 0.5054, 0.5734], ["Si", 0.1692, 0.8374, 0.5744], ["Si", 0.0023, 0.0064, 0.573], ["Si", 0.1684, 0.3374, 0.5733], ["Si", 0.337, 0.6695, 0.5726], ["Si", 0.3338, 0.1691, 0.5749], ["Si", 0.5017, 0.5032, 0.5733], ["Si", 0.6695, 0.8373, 0.5734], ["Si", 0.5011, 0.004, 0.5745], ["Si", 0.67, 0.3391, 0.5732], ["Si", 0.8362, 0.669, 0.5741], ["Si", 0.8334, 0.1692, 0.5734], ["C", 0.1699, 0.6714, 0.5604], ["C", 0.3345, 0.0032, 0.5611], ["C", 0.1696, 0.1711, 0.5603], ["C", 0.3354, 0.5026, 0.5599], ["C", 0.5027, 0.8378, 0.5604], ["C", 0.5004, 0.3353, 0.5607], ["C", 0.6695, 0.6696, 0.5607], ["C", 0.8347, 0.0036, 0.56], ["C", 0.6671, 0.1696, 0.5606], ["C", 0.8366, 0.5044, 0.5601], ["C", 0.0021, 0.8368, 0.5609], ["C", 0.0008, 0.3365, 0.5605], ["Si", 0.1671, 0.6677, 0.5209], ["Si", 0.3335, 0.0006, 0.5213], ["Si", 0.1675, 0.1675, 0.5209], ["Si", 0.3336, 0.5002, 0.5206], ["Si", 0.5005, 0.8344, 0.5209], ["Si", 0.4996, 0.3333, 0.5211], ["Si", 0.6672, 0.6671, 0.521], ["Si", 0.8334, 0.0006, 0.5207], ["Si", 0.6664, 0.1669, 0.521], ["Si", 0.8339, 0.5008, 0.5208], ["Si", 0.0003, 0.8337, 0.5211], ["Si", 0.9999, 0.3338, 0.5209], ["C", 0.1667, 0.5, 0.5077], ["C", 0.3333, 0.8333, 0.5077], ["C", 0.1667, 1.0, 0.5077], ["C", 0.3333, 0.3333, 0.5077], ["C", 0.5, 0.6667, 0.5077], ["C", 0.5, 0.1667, 0.5077], ["C", 0.6667, 0.5, 0.5077], ["C", 0.8333, 0.8333, 0.5077], ["C", 0.6667, 1.0, 0.5077], ["C", 0.8333, 0.3333, 0.5077], ["C", 0.0, 0.6667, 0.5077], ["C", 0.0, 0.1667, 0.5077], ["Si", 0.1667, 0.5, 0.468], ["Si", 0.3333, 0.8333, 0.468], ["Si", 0.1667, 1.0, 0.468], ["Si", 0.3333, 0.3333, 0.468], ["Si", 0.5, 0.6667, 0.468], ["Si", 0.5, 0.1667, 0.468], ["Si", 0.6667, 0.5, 0.468], ["Si", 0.8333, 0.8333, 0.468], ["Si", 0.6667, 1.0, 0.468], ["Si", 0.8333, 0.3333, 0.468], ["Si", 0.0, 0.6667, 0.468], ["Si", 0.0, 0.1667, 0.468], ["C", 0.1667, 0.6667, 0.4548], ["C", 0.3333, 0.0, 0.4548], ["C", 0.1667, 0.1667, 0.4548], ["C", 0.3333, 0.5, 0.4548], ["C", 0.5, 0.8333, 0.4548], ["C", 0.5, 0.3333, 0.4548], ["C", 0.6667, 0.6667, 0.4548], ["C", 0.8333, 0.0, 0.4548], ["C", 0.6667, 0.1667, 0.4548], ["C", 0.8333, 0.5, 0.4548], ["C", 0.0, 0.8333, 0.4548], ["C", 0.0, 0.3333, 0.4548], ["Si", 0.1667, 0.6667, 0.4153], ["Si", 0.3333, 0.0, 0.4153], ["Si", 0.1667, 0.1667, 0.4153], ["Si", 0.3333, 0.5, 0.4153], ["Si", 0.5, 0.8333, 0.4153], ["Si", 0.5, 0.3333, 0.4153], ["Si", 0.6667, 0.6667, 0.4153], ["Si", 0.8333, 0.0, 0.4153], ["Si", 0.6667, 0.1667, 0.4153], ["Si", 0.8333, 0.5, 0.4153], ["Si", 0.0, 0.8333, 0.4153], ["Si", 0.0, 0.3333, 0.4153], ["C", 1.0, 0.5, 0.4023], ["C", 0.1667, 0.8333, 0.4023], ["C", 0.0, 0.0, 0.4023], ["C", 0.1667, 0.3333, 0.4023], ["C", 0.3333, 0.6667, 0.4023], ["C", 0.3333, 0.1667, 0.4023], ["C", 0.5, 0.5, 0.4023], ["C", 0.6667, 0.8333, 0.4023], ["C", 0.5, 1.0, 0.4023], ["C", 0.6667, 0.3333, 0.4023], ["C", 0.8333, 0.6667, 0.4023], ["C", 0.8333, 0.1667, 0.4023], ["Si", 1.0, 0.5, 0.3627], ["Si", 0.1667, 0.8333, 0.3627], ["Si", 0.0, 0.0, 0.3627], ["Si", 0.1667, 0.3333, 0.3627], ["Si", 0.3333, 0.6667, 0.3627], ["Si", 0.3333, 0.1667, 0.3627], ["Si", 0.5, 0.5, 0.3627], ["Si", 0.6667, 0.8333, 0.3627], ["Si", 0.5, 1.0, 0.3627], ["Si", 0.6667, 0.3333, 0.3627], ["Si", 0.8333, 0.6667, 0.3627], ["Si", 0.8333, 0.1667, 0.3627], ["C", 0.1667, 0.6667, 0.3495], ["C", 0.3333, 0.0, 0.3495], ["C", 0.1667, 0.1667, 0.3495], ["C", 0.3333, 0.5, 0.3495], ["C", 0.5, 0.8333, 0.3495], ["C", 0.5, 0.3333, 0.3495], ["C", 0.6667, 0.6667, 0.3495], ["C", 0.8333, 0.0, 0.3495], ["C", 0.6667, 0.1667, 0.3495], ["C", 0.8333, 0.5, 0.3495], ["C", 0.0, 0.8333, 0.3495], ["C", 0.0, 0.3333, 0.3495], ["H", 0.1667, 0.6667, 0.3271], ["H", 0.3333, 0.0, 0.3271], ["H", 0.1667, 0.1667, 0.3271], ["H", 0.3333, 0.5, 0.3271], ["H", 0.5, 0.8333, 0.3271], ["H", 0.5, 0.3333, 0.3271], ["H", 0.6667, 0.6667, 0.3271], ["H", 0.8333, 0.0, 0.3271], ["H", 0.6667, 0.1667, 0.3271], ["H", 0.8333, 0.5, 0.3271], ["H", 0.0, 0.8333, 0.3271], ["H", 0.0, 0.3333, 0.3271], ["Si", 0.0002, 0.5008, 0.9996], ["Si", 0.1688, 0.8344, 0.9989], ["Si", 0.9985, 0.0029, 0.9976], ["Si", 0.1702, 0.3355, 0.9987], ["Si", 0.3366, 0.6704, 0.9993], ["Si", 0.3343, 0.1647, 0.9991], ["Si", 0.5034, 0.5031, 0.0006], ["Si", 0.6661, 0.8354, 0.9994], ["Si", 0.504, 0.0047, 0.001], ["Si", 0.6691, 0.3377, 0.9995], ["Si", 0.8363, 0.6709, 0.0008], ["Si", 0.8326, 0.1689, 1.0], ["C", 0.1676, 0.6675, 0.0126], ["C", 0.3338, 0.0006, 0.0131], ["C", 0.1672, 0.1671, 0.0118], ["C", 0.335, 0.502, 0.0124], ["C", 0.5016, 0.8355, 0.0134], ["C", 0.5001, 0.3335, 0.0127], ["C", 0.6682, 0.6699, 0.0134], ["C", 0.8334, 0.0014, 0.0125], ["C", 0.6693, 0.1722, 0.0135], ["C", 0.835, 0.5027, 0.0134], ["C", 0.0033, 0.8387, 0.012], ["C", 0.003, 0.3348, 0.0125], ["Si", 0.1668, 0.6669, 0.0523], ["Si", 0.333, 0.0, 0.0525], ["Si", 0.1664, 0.1664, 0.0519], ["Si", 0.3332, 0.5002, 0.0523], ["Si", 0.5003, 0.8335, 0.0526], ["Si", 0.4999, 0.3329, 0.0524], ["Si", 0.6668, 0.6674, 0.0527], ["Si", 0.8335, 0.0001, 0.0522], ["Si", 0.6673, 0.1679, 0.0527], ["Si", 0.8336, 0.5003, 0.0526], ["Si", 0.0009, 0.8349, 0.0521], ["Si", 0.0008, 0.3336, 0.0523], ["C", 0.1667, 0.5, 0.0657], ["C", 0.3333, 0.8333, 0.0657], ["C", 0.1667, 1.0, 0.0657], ["C", 0.3333, 0.3333, 0.0657], ["C", 0.5, 0.6667, 0.0657], ["C", 0.5, 0.1667, 0.0657], ["C", 0.6667, 0.5, 0.0657], ["C", 0.8333, 0.8333, 0.0657], ["C", 0.6667, 1.0, 0.0657], ["C", 0.8333, 0.3333, 0.0657], ["C", 0.0, 0.6667, 0.0657], ["C", 0.0, 0.1667, 0.0657], ["Si", 0.1667, 0.5, 0.1054], ["Si", 0.3333, 0.8333, 0.1054], ["Si", 0.1667, 1.0, 0.1054], ["Si", 0.3333, 0.3333, 0.1054], ["Si", 0.5, 0.6667, 0.1054], ["Si", 0.5, 0.1667, 0.1054], ["Si", 0.6667, 0.5, 0.1054], ["Si", 0.8333, 0.8333, 0.1054], ["Si", 0.6667, 1.0, 0.1054], ["Si", 0.8333, 0.3333, 0.1054], ["Si", 0.0, 0.6667, 0.1054], ["Si", 0.0, 0.1667, 0.1054], ["C", 0.1667, 0.6667, 0.1186], ["C", 0.3333, 0.0, 0.1186], ["C", 0.1667, 0.1667, 0.1186], ["C", 0.3333, 0.5, 0.1186], ["C", 0.5, 0.8333, 0.1186], ["C", 0.5, 0.3333, 0.1186], ["C", 0.6667, 0.6667, 0.1186], ["C", 0.8333, 0.0, 0.1186], ["C", 0.6667, 0.1667, 0.1186], ["C", 0.8333, 0.5, 0.1186], ["C", 0.0, 0.8333, 0.1186], ["C", 0.0, 0.3333, 0.1186], ["Si", 0.1667, 0.6667, 0.1581], ["Si", 0.3333, 0.0, 0.1581], ["Si", 0.1667, 0.1667, 0.1581], ["Si", 0.3333, 0.5, 0.1581], ["Si", 0.5, 0.8333, 0.1581], ["Si", 0.5, 0.3333, 0.1581], ["Si", 0.6667, 0.6667, 0.1581], ["Si", 0.8333, 0.0, 0.1581], ["Si", 0.6667, 0.1667, 0.1581], ["Si", 0.8333, 0.5, 0.1581], ["Si", 0.0, 0.8333, 0.1581], ["Si", 0.0, 0.3333, 0.1581], ["C", 1.0, 0.5, 0.1711], ["C", 0.1667, 0.8333, 0.1711], ["C", 0.0, 0.0, 0.1711], ["C", 0.1667, 0.3333, 0.1711], ["C", 0.3333, 0.6667, 0.1711], ["C", 0.3333, 0.1667, 0.1711], ["C", 0.5, 0.5, 0.1711], ["C", 0.6667, 0.8333, 0.1711], ["C", 0.5, 1.0, 0.1711], ["C", 0.6667, 0.3333, 0.1711], ["C", 0.8333, 0.6667, 0.1711], ["C", 0.8333, 0.1667, 0.1711], ["Si", 1.0, 0.5, 0.2107], ["Si", 0.1667, 0.8333, 0.2107], ["Si", 0.0, 0.0, 0.2107], ["Si", 0.1667, 0.3333, 0.2107], ["Si", 0.3333, 0.6667, 0.2107], ["Si", 0.3333, 0.1667, 0.2107], ["Si", 0.5, 0.5, 0.2107], ["Si", 0.6667, 0.8333, 0.2107], ["Si", 0.5, 1.0, 0.2107], ["Si", 0.6667, 0.3333, 0.2107], ["Si", 0.8333, 0.6667, 0.2107], ["Si", 0.8333, 0.1667, 0.2107], ["C", 0.1667, 0.6667, 0.2239], ["C", 0.3333, 0.0, 0.2239], ["C", 0.1667, 0.1667, 0.2239], ["C", 0.3333, 0.5, 0.2239], ["C", 0.5, 0.8333, 0.2239], ["C", 0.5, 0.3333, 0.2239], ["C", 0.6667, 0.6667, 0.2239], ["C", 0.8333, 0.0, 0.2239], ["C", 0.6667, 0.1667, 0.2239], ["C", 0.8333, 0.5, 0.2239], ["C", 0.0, 0.8333, 0.2239], ["C", 0.0, 0.3333, 0.2239], ["H", 0.1667, 0.6667, 0.2463], ["H", 0.3333, 0.0, 0.2463], ["H", 0.1667, 0.1667, 0.2463], ["H", 0.3333, 0.5, 0.2463], ["H", 0.5, 0.8333, 0.2463], ["H", 0.5, 0.3333, 0.2463], ["H", 0.6667, 0.6667, 0.2463], ["H", 0.8333, 0.0, 0.2463], ["H", 0.6667, 0.1667, 0.2463], ["H", 0.8333, 0.5, 0.2463], ["H", 0.0, 0.8333, 0.2463], ["H", 0.0, 0.3333, 0.2463], ["Zn", 0.6209, 0.4115, 0.8849], ["O", 0.2191, 0.1054, 0.8475], ["O", 0.1784, 0.3313, 0.9638], ["O", 0.0251, 0.1904, 0.8109], ["Zn", 0.0828, 0.0539, 0.7463], ["Zn", 0.691, 0.8544, 0.6819], ["O", 0.4101, 0.9071, 0.9173], ["O", 0.0428, 0.735, 0.8698], ["Zn", 0.0209, 0.5322, 0.6871], ["O", 0.1398, 0.5562, 0.7881], ["Zn", 0.5595, 0.0423, 0.6924], ["O", 0.6106, 0.8044, 0.8344], ["Zn", 0.5089, 0.8549, 0.9456], ["O", 0.8885, 0.5546, 0.8137], ["O", 0.3708, 0.0182, 0.6918], ["O", 0.0139, 0.3614, 0.7052], ["Zr", 0.3584, 0.6916, 0.6869], ["O", 0.5871, 0.7234, 0.7594], ["O", 0.8538, 0.3611, 0.6536], ["O", 0.8309, 0.6754, 0.9667], ["Zn", 0.0036, 0.3476, 0.6299], ["Zn", 0.8351, 0.336, 0.9436], ["Zn", 0.3699, 0.2604, 0.7698], ["Zn", 0.3455, 0.3278, 0.9471], ["Zn", 0.9962, 0.8494, 0.6285], ["O", 0.6488, 0.5164, 0.6567], ["Zr", 0.7192, 0.7854, 0.8742], ["O", 0.7536, 0.129, 0.8518], ["O", 0.0297, 0.454, 0.8523], ["O", 0.526, 0.8542, 0.7103], ["O", 0.5108, 0.5005, 0.9662], ["O", 0.3182, 0.3984, 0.7629], ["O", 0.1432, 0.9927, 0.6558], ["O", 0.3014, 0.7412, 0.8483], ["O", 0.6716, 0.8412, 0.6077], ["Zn", 0.3387, 0.5056, 0.6307], ["O", 0.5677, 0.3137, 0.8503], ["O", 0.9975, 0.4995, 0.9653], ["Zn", 0.9626, 0.5957, 0.8987], ["O", 0.944, 0.6526, 0.6749], ["Zn", 0.1991, 0.653, 0.7534], ["O", 0.5236, 0.2348, 0.7613], ["O", 0.501, 0.0055, 0.6091], ["O", 0.0084, 0.1991, 0.6564], ["O", 0.4657, 0.045, 0.8131], ["Zr", 0.6847, 0.5309, 0.9402], ["Zn", 0.9881, 0.8719, 0.6859], ["O", 0.7516, 0.7008, 0.9137], ["O", 0.8677, 0.884, 0.7861], ["Zn", 0.8851, 0.2427, 0.734], ["Zr", 0.0316, 0.9863, 0.8126], ["Zn", 0.6101, 0.3, 0.7252], ["O", 0.9158, 0.078, 0.7442], ["O", 0.785, 0.7856, 0.7077], ["O", 0.3176, 0.3468, 0.6567], ["O", 0.7862, 0.9491, 0.9034], ["O", 0.3344, 0.8656, 0.7576], ["Zn", 0.1804, 0.6715, 0.6286], ["O", 0.1476, 0.6099, 0.908], ["Zr", 0.0954, 0.6606, 0.8353], ["Zn", 0.5123, 0.8465, 0.6298], ["O", 0.6582, 0.8336, 0.9649], ["Zn", 0.7597, 0.6012, 0.6932], ["O", 0.6798, 0.356, 0.965], ["O", 0.931, 0.27, 0.9144], ["O", 0.1691, 0.343, 0.6076], ["Zn", 0.4753, 0.5387, 0.7392], ["O", 0.3621, 0.5205, 0.7046], ["Zn", 0.1686, 0.6574, 0.9474], ["Zn", 0.8489, 0.0227, 0.634], ["Zn", 0.5089, 0.3446, 0.6304], ["O", 0.6499, 0.9834, 0.7846], ["Zn", 0.2509, 0.2998, 0.8532], ["O", 0.1949, 0.6792, 0.7143], ["O", 0.6891, 0.0264, 0.6624], ["O", 0.6759, 0.35, 0.6072], ["Zn", 0.2882, 0.9449, 0.7895], ["Zn", 0.8189, 0.8711, 0.9397], ["O", 0.0878, 0.9241, 0.7216], ["Zn", 0.6808, 0.1931, 0.6319], ["Zn", 0.5217, 0.8685, 0.7514], ["O", 0.7829, 0.4499, 0.9119], ["O", 0.3423, 0.6681, 0.607], ["O", 0.7092, 0.2053, 0.713], ["O", 0.8266, 0.2694, 0.7722], ["Zn", 0.658, 0.7916, 0.7967], ["O", 0.8304, 0.1688, 0.6078], ["O", 0.1967, 0.0772, 0.7806], ["Zn", 0.3474, 0.997, 0.9457], ["Zn", 0.9963, 0.1887, 0.9453], ["Zn", 0.2219, 0.4234, 0.7941], ["O", 0.511, 0.0132, 0.9674], ["O", 0.5225, 0.1958, 0.6526], ["Zn", 0.8508, 0.2168, 0.6793], ["Zn", 0.9274, 0.4472, 0.7884], ["Zn", 0.3343, 0.7655, 0.8893], ["O", 0.3375, 0.8216, 0.6539], ["O", 0.1679, 0.8371, 0.6092], ["Zn", 0.413, 0.6429, 0.8431], ["O", 0.8313, 0.1751, 0.966], ["Zn", 0.2493, 0.8957, 0.7205], ["Zn", 0.0864, 0.4194, 0.8913], ["O", 0.987, 0.0097, 0.9628], ["O", 0.1767, 0.8327, 0.9645], ["Zn", 0.0879, 0.9269, 0.8667], ["O", 0.4906, 0.4024, 0.9154], ["Zn", 0.7185, 0.482, 0.8333], ["O", 0.8406, 0.6701, 0.6089], ["O", 0.3426, 0.6786, 0.9651], ["Zn", 0.8256, 0.5146, 0.6385], ["O", 0.8416, 0.8546, 0.6539], ["O", 0.6947, 0.5959, 0.8618], ["O", 0.5137, 0.7012, 0.6577], ["O", 0.9145, 0.9122, 0.8496], ["O", 0.1839, 0.5357, 0.6596], ["Zn", 0.4095, 0.5074, 0.8978], ["Zn", 0.1625, 0.1732, 0.6349], ["Zn", 0.8652, 0.1049, 0.7827], ["O", 0.5019, 0.5061, 0.6078], ["Zn", 0.4747, 0.4435, 0.6825], ["Zn", 0.411, 0.1418, 0.8388], ["O", 0.5889, 0.4615, 0.7163], ["Zn", 0.8017, 0.1204, 0.8896], ["Zr", 0.3382, 0.0123, 0.6483], ["O", 0.4892, 0.6943, 0.8842], ["O", 0.1228, 0.85, 0.8157], ["Zn", 0.5987, 0.9842, 0.8288], ["Zn", 0.9374, 0.2635, 0.8374], ["Zn", 0.6725, 0.6828, 0.6334], ["Zn", 0.6106, 0.1474, 0.781], ["O", 0.0042, 0.0157, 0.6071], ["O", 0.3353, 0.1579, 0.9643], ["O", 0.3292, 0.455, 0.8278], ["O", 0.0111, 0.5151, 0.6078], ["O", 0.3309, 0.1681, 0.6095], ["Zn", 0.1656, 0.356, 0.6819], ["O", 0.223, 0.3525, 0.8895], ["Zn", 0.793, 0.8528, 0.7443]]}, "structure_after_r2scan": {"lattice_angstrom": [[9.228, 5.328, 0.0], [-9.228, 5.328, 0.0], [0.0, 0.0, 47.793]], "sites_fractional": [["Si", 0.0008, 0.5021, 0.5735], ["Si", 0.1678, 0.8344, 0.5743], ["Si", 0.0003, 0.0031, 0.5728], ["Si", 0.166, 0.3339, 0.5732], ["Si", 0.335, 0.6661, 0.5726], ["Si", 0.3317, 0.1656, 0.5746], ["Si", 0.4997, 0.5, 0.5732], ["Si", 0.6677, 0.8343, 0.5734], ["Si", 0.499, 0.0004, 0.5744], ["Si", 0.6682, 0.3361, 0.5731], ["Si", 0.834, 0.6658, 0.5739], ["Si", 0.8312, 0.166, 0.5733], ["C", 0.168, 0.6683, 0.5606], ["C", 0.3331, 0.0003, 0.5611], ["C", 0.1677, 0.1681, 0.5604], ["C", 0.3334, 0.4996, 0.56], ["C", 0.5009, 0.8348, 0.5606], ["C", 0.499, 0.3326, 0.5607], ["C", 0.6676, 0.667, 0.5607], ["C", 0.833, 0.0007, 0.5601], ["C", 0.6653, 0.1669, 0.5607], ["C", 0.8347, 0.5015, 0.5601], ["C", 0.0006, 0.8342, 0.561], ["C", 0.9988, 0.3338, 0.5606], ["Si", 0.1668, 0.6671, 0.5209], ["Si", 0.3332, 0.0, 0.5212], ["Si", 0.1672, 0.167, 0.5209], ["Si", 0.3333, 0.4996, 0.5206], ["Si", 0.5002, 0.8338, 0.5209], ["Si", 0.4993, 0.3328, 0.521], ["Si", 0.6669, 0.6667, 0.5209], ["Si", 0.8331, 0.0001, 0.5207], ["Si", 0.6661, 0.1664, 0.521], ["Si", 0.8336, 0.5003, 0.5207], ["Si", 0.0001, 0.8333, 0.5211], ["Si", 0.9996, 0.3333, 0.5209], ["C", 0.1667, 0.5, 0.5077], ["C", 0.3333, 0.8333, 0.5077], ["C", 0.1667, 1.0, 0.5077], ["C", 0.3333, 0.3333, 0.5077], ["C", 0.5, 0.6667, 0.5077], ["C", 0.5, 0.1667, 0.5077], ["C", 0.6667, 0.5, 0.5077], ["C", 0.8333, 0.8333, 0.5077], ["C", 0.6667, 1.0, 0.5077], ["C", 0.8333, 0.3333, 0.5077], ["C", 0.0, 0.6667, 0.5077], ["C", 0.0, 0.1667, 0.5077], ["Si", 0.1667, 0.5, 0.468], ["Si", 0.3333, 0.8333, 0.468], ["Si", 0.1667, 1.0, 0.468], ["Si", 0.3333, 0.3333, 0.468], ["Si", 0.5, 0.6667, 0.468], ["Si", 0.5, 0.1667, 0.468], ["Si", 0.6667, 0.5, 0.468], ["Si", 0.8333, 0.8333, 0.468], ["Si", 0.6667, 1.0, 0.468], ["Si", 0.8333, 0.3333, 0.468], ["Si", 0.0, 0.6667, 0.468], ["Si", 0.0, 0.1667, 0.468], ["C", 0.1667, 0.6667, 0.4548], ["C", 0.3333, 0.0, 0.4548], ["C", 0.1667, 0.1667, 0.4548], ["C", 0.3333, 0.5, 0.4548], ["C", 0.5, 0.8333, 0.4548], ["C", 0.5, 0.3333, 0.4548], ["C", 0.6667, 0.6667, 0.4548], ["C", 0.8333, 0.0, 0.4548], ["C", 0.6667, 0.1667, 0.4548], ["C", 0.8333, 0.5, 0.4548], ["C", 0.0, 0.8333, 0.4548], ["C", 0.0, 0.3333, 0.4548], ["Si", 0.1667, 0.6667, 0.4153], ["Si", 0.3333, 0.0, 0.4153], ["Si", 0.1667, 0.1667, 0.4153], ["Si", 0.3333, 0.5, 0.4153], ["Si", 0.5, 0.8333, 0.4153], ["Si", 0.5, 0.3333, 0.4153], ["Si", 0.6667, 0.6667, 0.4153], ["Si", 0.8333, 0.0, 0.4153], ["Si", 0.6667, 0.1667, 0.4153], ["Si", 0.8333, 0.5, 0.4153], ["Si", 0.0, 0.8333, 0.4153], ["Si", 0.0, 0.3333, 0.4153], ["C", 1.0, 0.5, 0.4023], ["C", 0.1667, 0.8333, 0.4023], ["C", 0.0, 0.0, 0.4023], ["C", 0.1667, 0.3333, 0.4023], ["C", 0.3333, 0.6667, 0.4023], ["C", 0.3333, 0.1667, 0.4023], ["C", 0.5, 0.5, 0.4023], ["C", 0.6667, 0.8333, 0.4023], ["C", 0.5, 1.0, 0.4023], ["C", 0.6667, 0.3333, 0.4023], ["C", 0.8333, 0.6667, 0.4023], ["C", 0.8333, 0.1667, 0.4023], ["Si", 1.0, 0.5, 0.3627], ["Si", 0.1667, 0.8333, 0.3627], ["Si", 0.0, 0.0, 0.3627], ["Si", 0.1667, 0.3333, 0.3627], ["Si", 0.3333, 0.6667, 0.3627], ["Si", 0.3333, 0.1667, 0.3627], ["Si", 0.5, 0.5, 0.3627], ["Si", 0.6667, 0.8333, 0.3627], ["Si", 0.5, 1.0, 0.3627], ["Si", 0.6667, 0.3333, 0.3627], ["Si", 0.8333, 0.6667, 0.3627], ["Si", 0.8333, 0.1667, 0.3627], ["C", 0.1667, 0.6667, 0.3495], ["C", 0.3333, 0.0, 0.3495], ["C", 0.1667, 0.1667, 0.3495], ["C", 0.3333, 0.5, 0.3495], ["C", 0.5, 0.8333, 0.3495], ["C", 0.5, 0.3333, 0.3495], ["C", 0.6667, 0.6667, 0.3495], ["C", 0.8333, 0.0, 0.3495], ["C", 0.6667, 0.1667, 0.3495], ["C", 0.8333, 0.5, 0.3495], ["C", 0.0, 0.8333, 0.3495], ["C", 0.0, 0.3333, 0.3495], ["H", 0.1667, 0.6667, 0.3271], ["H", 0.3333, 0.0, 0.3271], ["H", 0.1667, 0.1667, 0.3271], ["H", 0.3333, 0.5, 0.3271], ["H", 0.5, 0.8333, 0.3271], ["H", 0.5, 0.3333, 0.3271], ["H", 0.6667, 0.6667, 0.3271], ["H", 0.8333, 0.0, 0.3271], ["H", 0.6667, 0.1667, 0.3271], ["H", 0.8333, 0.5, 0.3271], ["H", 0.0, 0.8333, 0.3271], ["H", 0.0, 0.3333, 0.3271], ["Si", 0.9976, 0.4974, 0.9997], ["Si", 0.1664, 0.8307, 0.9989], ["Si", 0.9968, 0.9993, 0.9978], ["Si", 0.1678, 0.3325, 0.999], ["Si", 0.3349, 0.6673, 0.9996], ["Si", 0.3321, 0.1611, 0.9995], ["Si", 0.5014, 0.5003, 0.0009], ["Si", 0.6645, 0.8326, 0.9995], ["Si", 0.5023, 0.0018, 0.0009], ["Si", 0.6668, 0.3344, 0.0004], ["Si", 0.8337, 0.6677, 0.0009], ["Si", 0.8305, 0.1656, 0.0005], ["C", 0.1657, 0.6644, 0.0125], ["C", 0.3321, 0.9973, 0.0131], ["C", 0.1656, 0.1645, 0.0118], ["C", 0.3334, 0.4994, 0.0125], ["C", 0.5001, 0.8332, 0.0133], ["C", 0.498, 0.3308, 0.0129], ["C", 0.6667, 0.6674, 0.0134], ["C", 0.8321, 0.9987, 0.0126], ["C", 0.6671, 0.1689, 0.0137], ["C", 0.8334, 0.5005, 0.0134], ["C", 0.0013, 0.8352, 0.012], ["C", 0.0009, 0.3322, 0.0126], ["Si", 0.1664, 0.6662, 0.0523], ["Si", 0.3327, 0.9993, 0.0525], ["Si", 0.166, 0.1659, 0.052], ["Si", 0.3329, 0.4997, 0.0524], ["Si", 0.5001, 0.8331, 0.0526], ["Si", 0.4994, 0.3324, 0.0526], ["Si", 0.6665, 0.667, 0.0528], ["Si", 0.8331, 0.9995, 0.0523], ["Si", 0.6668, 0.1673, 0.0529], ["Si", 0.8335, 0.5, 0.0527], ["Si", 0.0006, 0.8342, 0.0521], ["Si", 0.0005, 0.3332, 0.0523], ["C", 0.1667, 0.5, 0.0657], ["C", 0.3333, 0.8333, 0.0657], ["C", 0.1667, 1.0, 0.0657], ["C", 0.3333, 0.3333, 0.0657], ["C", 0.5, 0.6667, 0.0657], ["C", 0.5, 0.1667, 0.0657], ["C", 0.6667, 0.5, 0.0657], ["C", 0.8333, 0.8333, 0.0657], ["C", 0.6667, 1.0, 0.0657], ["C", 0.8333, 0.3333, 0.0657], ["C", 0.0, 0.6667, 0.0657], ["C", 0.0, 0.1667, 0.0657], ["Si", 0.1667, 0.5, 0.1054], ["Si", 0.3333, 0.8333, 0.1054], ["Si", 0.1667, 1.0, 0.1054], ["Si", 0.3333, 0.3333, 0.1054], ["Si", 0.5, 0.6667, 0.1054], ["Si", 0.5, 0.1667, 0.1054], ["Si", 0.6667, 0.5, 0.1054], ["Si", 0.8333, 0.8333, 0.1054], ["Si", 0.6667, 1.0, 0.1054], ["Si", 0.8333, 0.3333, 0.1054], ["Si", 0.0, 0.6667, 0.1054], ["Si", 0.0, 0.1667, 0.1054], ["C", 0.1667, 0.6667, 0.1186], ["C", 0.3333, 0.0, 0.1186], ["C", 0.1667, 0.1667, 0.1186], ["C", 0.3333, 0.5, 0.1186], ["C", 0.5, 0.8333, 0.1186], ["C", 0.5, 0.3333, 0.1186], ["C", 0.6667, 0.6667, 0.1186], ["C", 0.8333, 0.0, 0.1186], ["C", 0.6667, 0.1667, 0.1186], ["C", 0.8333, 0.5, 0.1186], ["C", 0.0, 0.8333, 0.1186], ["C", 0.0, 0.3333, 0.1186], ["Si", 0.1667, 0.6667, 0.1581], ["Si", 0.3333, 0.0, 0.1581], ["Si", 0.1667, 0.1667, 0.1581], ["Si", 0.3333, 0.5, 0.1581], ["Si", 0.5, 0.8333, 0.1581], ["Si", 0.5, 0.3333, 0.1581], ["Si", 0.6667, 0.6667, 0.1581], ["Si", 0.8333, 0.0, 0.1581], ["Si", 0.6667, 0.1667, 0.1581], ["Si", 0.8333, 0.5, 0.1581], ["Si", 0.0, 0.8333, 0.1581], ["Si", 0.0, 0.3333, 0.1581], ["C", 1.0, 0.5, 0.1711], ["C", 0.1667, 0.8333, 0.1711], ["C", 0.0, 0.0, 0.1711], ["C", 0.1667, 0.3333, 0.1711], ["C", 0.3333, 0.6667, 0.1711], ["C", 0.3333, 0.1667, 0.1711], ["C", 0.5, 0.5, 0.1711], ["C", 0.6667, 0.8333, 0.1711], ["C", 0.5, 1.0, 0.1711], ["C", 0.6667, 0.3333, 0.1711], ["C", 0.8333, 0.6667, 0.1711], ["C", 0.8333, 0.1667, 0.1711], ["Si", 1.0, 0.5, 0.2107], ["Si", 0.1667, 0.8333, 0.2107], ["Si", 0.0, 0.0, 0.2107], ["Si", 0.1667, 0.3333, 0.2107], ["Si", 0.3333, 0.6667, 0.2107], ["Si", 0.3333, 0.1667, 0.2107], ["Si", 0.5, 0.5, 0.2107], ["Si", 0.6667, 0.8333, 0.2107], ["Si", 0.5, 1.0, 0.2107], ["Si", 0.6667, 0.3333, 0.2107], ["Si", 0.8333, 0.6667, 0.2107], ["Si", 0.8333, 0.1667, 0.2107], ["C", 0.1667, 0.6667, 0.2239], ["C", 0.3333, 0.0, 0.2239], ["C", 0.1667, 0.1667, 0.2239], ["C", 0.3333, 0.5, 0.2239], ["C", 0.5, 0.8333, 0.2239], ["C", 0.5, 0.3333, 0.2239], ["C", 0.6667, 0.6667, 0.2239], ["C", 0.8333, 0.0, 0.2239], ["C", 0.6667, 0.1667, 0.2239], ["C", 0.8333, 0.5, 0.2239], ["C", 0.0, 0.8333, 0.2239], ["C", 0.0, 0.3333, 0.2239], ["H", 0.1667, 0.6667, 0.2463], ["H", 0.3333, 0.0, 0.2463], ["H", 0.1667, 0.1667, 0.2463], ["H", 0.3333, 0.5, 0.2463], ["H", 0.5, 0.8333, 0.2463], ["H", 0.5, 0.3333, 0.2463], ["H", 0.6667, 0.6667, 0.2463], ["H", 0.8333, 0.0, 0.2463], ["H", 0.6667, 0.1667, 0.2463], ["H", 0.8333, 0.5, 0.2463], ["H", 0.0, 0.8333, 0.2463], ["H", 0.0, 0.3333, 0.2463], ["Zn", 0.609, 0.3838, 0.8862], ["O", 0.2086, 0.082, 0.8476], ["O", 0.1735, 0.327, 0.9639], ["O", 0.0066, 0.1584, 0.8113], ["Zn", 0.0653, 0.0245, 0.7459], ["Zn", 0.6835, 0.8354, 0.6814], ["O", 0.4012, 0.8937, 0.9171], ["O", 0.0292, 0.7087, 0.8702], ["Zn", 0.0089, 0.5122, 0.6862], ["O", 0.1273, 0.5301, 0.7872], ["Zn", 0.5495, 0.018, 0.6918], ["O", 0.5977, 0.7791, 0.8345], ["Zn", 0.5059, 0.8484, 0.946], ["O", 0.8768, 0.5272, 0.8143], ["O", 0.3673, 0.0096, 0.6924], ["O", 0.0026, 0.3423, 0.7054], ["Zr", 0.3482, 0.6714, 0.6863], ["O", 0.5698, 0.6952, 0.7596], ["O", 0.8474, 0.3491, 0.6537], ["O", 0.8254, 0.6693, 0.9665], ["Zn", 0.9979, 0.3382, 0.6295], ["Zn", 0.8293, 0.3246, 0.9442], ["Zn", 0.3523, 0.2286, 0.7688], ["Zn", 0.3402, 0.3207, 0.9484], ["Zn", 0.9933, 0.8419, 0.6278], ["O", 0.6412, 0.5035, 0.6562], ["Zr", 0.7089, 0.7619, 0.8749], ["O", 0.741, 0.0991, 0.8521], ["O", 0.0204, 0.428, 0.8523], ["O", 0.5131, 0.832, 0.7104], ["O", 0.5077, 0.4959, 0.9663], ["O", 0.3058, 0.3713, 0.7627], ["O", 0.1387, 0.9816, 0.6558], ["O", 0.2902, 0.7188, 0.8487], ["O", 0.6693, 0.836, 0.608], ["Zn", 0.3337, 0.4954, 0.63], ["O", 0.5666, 0.2831, 0.8519], ["O", 0.9921, 0.4932, 0.9652], ["Zn", 0.953, 0.577, 0.9004], ["O", 0.9355, 0.6366, 0.6746], ["Zn", 0.185, 0.6277, 0.7525], ["O", 0.5053, 0.2028, 0.7596], ["O", 0.4977, 0.9991, 0.6093], ["O", 0.9994, 0.1849, 0.6562], ["O", 0.4529, 0.0223, 0.8131], ["Zr", 0.6781, 0.5167, 0.9413], ["Zn", 0.9799, 0.8536, 0.6849], ["O", 0.7547, 0.6848, 0.9132], ["O", 0.8512, 0.8534, 0.7858], ["Zn", 0.8723, 0.2179, 0.7336], ["Zr", 0.015, 0.9579, 0.8121], ["Zn", 0.5895, 0.2693, 0.723], ["O", 0.9014, 0.0529, 0.7445], ["O", 0.7718, 0.7636, 0.7078], ["O", 0.3083, 0.3335, 0.6563], ["O", 0.7733, 0.9251, 0.9037], ["O", 0.3197, 0.8388, 0.7578], ["Zn", 0.1763, 0.6642, 0.6283], ["O", 0.1399, 0.5918, 0.9084], ["Zr", 0.0828, 0.6344, 0.8361], ["Zn", 0.5072, 0.8372, 0.6296], ["O", 0.6568, 0.8284, 0.9649], ["Zn", 0.7492, 0.5819, 0.6925], ["O", 0.6752, 0.3497, 0.9658], ["O", 0.9214, 0.2503, 0.9143], ["O", 0.1644, 0.3368, 0.6076], ["Zn", 0.4611, 0.5123, 0.7386], ["O", 0.3503, 0.4998, 0.7042], ["Zn", 0.1655, 0.649, 0.9478], ["Zn", 0.8418, 0.0098, 0.6332], ["Zn", 0.5027, 0.3341, 0.6295], ["O", 0.6347, 0.9569, 0.7845], ["Zn", 0.234, 0.2733, 0.853], ["O", 0.1837, 0.6595, 0.7137], ["O", 0.6802, 0.0067, 0.6625], ["O", 0.6731, 0.3445, 0.6073], ["Zn", 0.2733, 0.9174, 0.7898], ["Zn", 0.8165, 0.8528, 0.9406], ["O", 0.0779, 0.9013, 0.7208], ["Zn", 0.6733, 0.1839, 0.6308], ["Zn", 0.5051, 0.8405, 0.7513], ["O", 0.7737, 0.4293, 0.913], ["O", 0.3391, 0.6623, 0.6072], ["O", 0.698, 0.1813, 0.7127], ["O", 0.812, 0.2441, 0.7722], ["Zn", 0.6422, 0.7652, 0.7968], ["O", 0.8264, 0.1626, 0.608], ["O", 0.1799, 0.0476, 0.7804], ["Zn", 0.3434, 0.9891, 0.9462], ["Zn", 0.9907, 0.178, 0.9463], ["Zn", 0.2162, 0.4056, 0.7937], ["O", 0.5088, 0.0085, 0.9671], ["O", 0.5161, 0.1854, 0.6526], ["Zn", 0.8399, 0.2001, 0.6786], ["Zn", 0.9151, 0.4221, 0.7883], ["Zn", 0.3261, 0.7479, 0.8899], ["O", 0.3318, 0.8112, 0.6544], ["O", 0.1668, 0.8326, 0.6094], ["Zn", 0.4009, 0.6191, 0.8439], ["O", 0.8272, 0.1686, 0.9664], ["Zn", 0.2414, 0.8749, 0.7194], ["Zn", 0.0778, 0.4003, 0.892], ["O", 0.9844, 0.002, 0.9628], ["O", 0.1726, 0.8259, 0.9644], ["Zn", 0.0784, 0.9006, 0.8657], ["O", 0.4838, 0.3876, 0.9162], ["Zn", 0.7091, 0.4588, 0.8348], ["O", 0.8367, 0.6641, 0.6088], ["O", 0.3404, 0.6733, 0.9652], ["Zn", 0.8212, 0.5038, 0.6374], ["O", 0.8362, 0.8415, 0.6539], ["O", 0.6753, 0.5667, 0.8626], ["O", 0.5048, 0.6858, 0.6575], ["O", 0.9028, 0.8844, 0.8495], ["O", 0.1746, 0.5214, 0.6592], ["Zn", 0.3983, 0.4848, 0.8979], ["Zn", 0.1565, 0.1631, 0.6342], ["Zn", 0.85, 0.0804, 0.7828], ["O", 0.499, 0.5005, 0.6078], ["Zn", 0.4659, 0.4253, 0.6817], ["Zn", 0.4021, 0.1208, 0.8394], ["O", 0.5768, 0.4375, 0.7157], ["Zn", 0.7909, 0.0981, 0.8903], ["Zr", 0.3331, 0.0022, 0.648], ["O", 0.4782, 0.6731, 0.8847], ["O", 0.1092, 0.8234, 0.8161], ["Zn", 0.5837, 0.9581, 0.8289], ["Zn", 0.9232, 0.2373, 0.8379], ["Zn", 0.6674, 0.6708, 0.6325], ["Zn", 0.5942, 0.1198, 0.7802], ["O", 0.0008, 0.0093, 0.6072], ["O", 0.3318, 0.1514, 0.9646], ["O", 0.3163, 0.4313, 0.828], ["O", 0.0056, 0.509, 0.6081], ["O", 0.3276, 0.1619, 0.6094], ["Zn", 0.1548, 0.3381, 0.6817], ["O", 0.2118, 0.3298, 0.8892], ["Zn", 0.7749, 0.8264, 0.7444]]}, "definitions": "The barrier for holes is the channel's valence edge less the insulator's, and that for electrons is the insulator's conduction edge less the channel's. By our own rule, the glass's valence edge passes over one filled level for every 20 anions, which in oxides usually puts it 0.2 to 0.7 eV under the highest, and with nitrogen can put it further. Its conduction edge passes over up to as many empty levels that are spread over fewer than ten atoms.", "run_times": ["r²SCAN and HSE06 on the channel's crystal (8 atoms): 8 s on 16 vCPUs (Intel Xeon).", "melt, quench and vibrations of the glass with PET-MAD, 6 runs (134 atoms): 2,871 to 3,085 s each on 4 vCPUs (AMD EPYC).", "r²SCAN relaxation of the glass in the DFT code, 6 runs (134 atoms): 192 to 820 s each on 16 vCPUs (AMD EPYC, Intel Xeon).", "levels of the glass in the DFT code, once with HSE06 and twice with dielectric-dependent PBE0, 6 runs (134 atoms): 472 to 1,155 s each on 16 vCPUs (AMD EPYC, Intel Xeon).", "melt and quench of the insulator on the channel with PET-MAD, 10 runs (306 atoms): 1,119 to 6,105 s each on 16 vCPUs (AMD EPYC, Intel Xeon).", "r²SCAN relaxation of the stack in the DFT code, 10 runs (402 atoms): 207 to 806 s each on 16 vCPUs (AMD EPYC, Intel Xeon)."]}